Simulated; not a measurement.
{"material": "amorphous SiO₂/largely crystalline HfO₂ with an oxide layer of 75% C and 25% Al", "family": "dipole layers between amorphous silica and largely crystalline hafnia", "design": {"dopant": "C", "codopant": "Al", "share": 25}, "added_cations_1e14_per_cm2": {"Al": 1.81, "C": 5.44}, "method": "Learned potentials made this structure. NEP89 quenched the two films, and PET-MAD relaxed them, and then, with every mass set to 25 u, melted the middle of the stack at 5000 K, held it at 3200 K for 4.5 ps, cooled it to 1400 K in 9 ps and then to 100 K, and relaxed it. r²SCAN at 500 eV (PAW, Γ point, dipole correction) then relaxed it for up to 12 steps, towards 0.12 eV/Å. Atoms tagged 0 stayed where the potentials put them, and those tagged 2 moved as one body. The undoped stacks' and crystalline oxides' values were calculated beforehand in the DFT code, with the same PAW files. A threshold shift is the vacuum step of a blank, which is the same stack with a layer of HfO₂, less this stack's. In trials with C alone, no chain of bonds joined the silica to the hafnia in 12 of 16 cells. The shift of such a cell is that of two separate faces with the oxide between them, and not of a bonded gate stack. About half of the carbon was free CO₂.", "check_against_measurements": "This method missed its check: for six elements, differences between mean shifts were 0.32 V off, where 0.25 was allowed and predicting no change gives 0.44. That supports a large change's direction, and not its size. The other quantities are unchecked. Measured with Al alone, in other stacks: +40 mV for each 10¹⁴/cm² (Suarez-Segovia et al., IEEE Electron Device Letters), and +0.12 V for 0.56 nm of its oxide (Zheng et al., IEEE Transactions on Electron Devices, 2022). No measured shift was compared for C.", "limits": "There is no silicon channel, gate metal or fixed charge, and the layer was put at the interface by hand. The potentials have no explicit long-range electrostatics. PET-MAD's energies favour large dipoles more than r²SCAN's do, so it probably exaggerates differences between layers. The slab's free faces can set its gap. The melt's height is fixed by an assumed volume for each oxide, which the added thickness mostly repeats.", "note": "This is one small glass. Its step scatters from glass to glass by 0.6 to 1.2 V, depending on the layer, so only the mean of many is a prediction. A state's shares are as the DFT code divides it among the atoms, and another division would give other shares.", "zero_of_the_shifts": "The blank only adds HfO₂ to HfO₂, which should shift nothing, yet its vacuum step lies 0.26 ± 0.05 V from that of the stack with no layer, for an unknown cause. So the zero of these shifts is unsure by about that much, and those from the blank were mostly more negative than the measured ones.", "threshold_shift_of_all_cells_V": {"mean": -0.354, "standard_error": 0.119, "cells": 121, "mean_from_the_stack_with_no_layer": -0.088}, "r2SCAN": {"vacuum_step_hafnia_less_silica_eV": -2.673, "slab_gap_eV": 2.735, "highest_filled_state_shares": {"O": 0.95, "Si": 0.01, "Hf": 0.0, "C": 0.03, "Al": 0.0}, "lowest_empty_state_shares": {"O": 0.4, "Si": 0.0, "Hf": 0.6, "C": 0.0, "Al": 0.0}, "threshold_shift_V": 1.396, "largest_force_left_eV_per_angstrom": 1.84, "dopants": {"Al": {"effective_coordination_number": 3.84, "oxygen_bond_angstrom": 1.753, "share_of_its_oxygens_on_Si": 0.14, "share_of_its_oxygens_on_Hf": 0.57}, "C": {"effective_coordination_number": 2.23, "oxygen_bond_angstrom": 1.196, "share_of_its_oxygens_on_Si": 0.07, "share_of_its_oxygens_on_Hf": 0.36}}, "Si_O_Si_bridges": 47, "oxygens_on_one_Si": 2, "O_O_bonds": 0}, "structure_from_the_learned_potentials": {"cell_angstrom": [10.5, 10.5, 30.0], "elements": "O O O O O O Si O Si Si Si O O O O O Si Si Si O O O O O O Si Si Si O O O Si O O O O Si O O O O Si O O O O Si Si O O Si Si O O Si O O O O O Si Si Si Si O O O Si O O O Si O O Hf O O Hf Hf Hf O O O Hf O O O O Hf O O O Hf O O Hf O O O O Hf O Hf O O Hf O O O O O O Hf Hf Hf O Hf Hf O O O Hf Hf O Hf O O O Hf O Hf O O O O O O O O Hf Hf O O Hf C O C O O O C C O O O O O C Al O O O Al O O O C", "tags": "01000110010010111010110110011101111010000110111101110000110000011010101022221112112112212212212122211122122221112211111112221112121121212122221111111111111111111111111", "positions_angstrom": [[2.609, 7.785, 8.288], [6.807, 5.063, 11.6], [5.663, 5.964, 8.505], [4.306, 8.141, 6.34], [8.296, 1.01, 6.176], [7.76, 7.855, 11.94], [8.587, 1.527, 11.587], [8.242, 5.737, 7.5], [5.286, 4.387, 8.438], [9.929, 4.075, 11.787], [10.488, 8.053, 6.454], [6.395, 3.799, 7.429], [3.128, 2.873, 11.782], [2.153, 3.563, 5.72], [5.382, 3.742, 9.898], [1.147, 9.735, 9.565], [2.34, 4.282, 11.582], [8.825, 5.439, 6.013], [1.281, 8.169, 9.139], [3.838, 4.085, 7.776], [4.756, 1.053, 10.327], [0.044, 5.584, 17.005], [0.274, 1.742, 6.009], [7.52, 2.434, 10.71], [5.742, 9.25, 12.536], [6.728, 1.001, 6.506], [0.624, 3.317, 6.254], [4.215, 9.389, 13.022], [7.848, 6.683, 9.763], [9.773, 0.812, 10.753], [6.477, 1.127, 8.134], [5.735, 0.221, 9.309], [0.925, 4.171, 12.392], [6.804, 9.82, 10.177], [5.554, 2.684, 12.284], [6.797, 8.0, 7.524], [0.884, 3.412, 9.343], [1.538, 8.068, 5.936], [9.853, 0.628, 8.204], [2.889, 5.972, 6.264], [6.051, 10.086, 6.082], [2.206, 7.236, 11.912], [1.304, 1.848, 9.49], [4.785, 4.361, 5.36], [3.879, 0.503, 12.754], [2.037, 4.341, 9.979], [4.3, 1.733, 11.771], [0.28, 0.594, 9.519], [9.567, 6.902, 5.716], [10.03, 3.729, 10.191], [7.109, 9.379, 11.734], [7.889, 6.315, 11.337], [9.976, 4.324, 5.684], [4.895, 9.647, 8.404], [7.15, 6.618, 8.317], [6.222, 2.207, 5.522], [0.504, 9.051, 14.482], [1.374, 7.326, 10.51], [7.487, 4.775, 5.25], [0.604, 3.731, 7.808], [3.409, 4.463, 6.242], [5.507, 8.925, 7.086], [6.265, 3.812, 5.809], [6.384, 3.536, 11.16], [3.276, 8.448, 12.046], [0.049, 7.833, 8.105], [9.209, 2.767, 12.498], [2.859, 7.511, 6.704], [9.222, 5.549, 11.904], [9.984, 9.557, 6.104], [7.907, 0.214, 12.314], [9.77, 0.587, 6.597], [8.848, 3.693, 22.736], [1.855, 8.944, 22.742], [7.098, 10.358, 23.221], [3.598, 1.298, 24.75], [0.143, 4.878, 21.062], [3.633, 0.918, 19.526], [1.948, 3.643, 20.595], [5.35, 2.445, 24.324], [1.911, 2.153, 19.052], [0.103, 7.533, 20.958], [3.604, 8.989, 24.701], [0.234, 1.043, 19.498], [6.978, 1.016, 17.086], [1.851, 6.222, 22.933], [7.101, 6.548, 24.745], [1.834, 7.366, 15.142], [7.1, 5.108, 23.219], [1.851, 3.694, 22.738], [6.524, 5.665, 14.906], [5.353, 3.691, 22.737], [3.599, 10.357, 23.224], [7.112, 7.548, 20.964], [8.85, 8.942, 22.739], [7.142, 6.116, 19.449], [0.102, 6.548, 24.747], [5.349, 0.97, 22.935], [7.1, 1.299, 24.745], [10.486, 10.116, 20.958], [0.061, 6.121, 19.421], [3.649, 4.831, 21.076], [8.849, 2.445, 24.32], [3.601, 3.74, 24.695], [8.894, 1.849, 19.137], [1.852, 7.693, 24.325], [1.85, 0.972, 22.934], [0.1, 1.3, 24.748], [3.602, 6.546, 24.746], [3.601, 2.316, 20.938], [1.898, 10.157, 19.202], [3.259, 3.715, 14.752], [0.1, 10.359, 23.223], [3.6, 5.108, 23.219], [8.805, 8.64, 20.651], [8.886, 4.764, 19.15], [5.301, 3.547, 20.595], [3.803, 6.216, 18.822], [7.08, 4.854, 21.06], [8.404, 9.797, 18.839], [5.279, 2.103, 19.06], [5.351, 7.694, 24.321], [1.85, 2.445, 24.323], [0.099, 8.99, 24.698], [5.331, 8.677, 20.57], [3.574, 10.066, 21.105], [7.065, 2.357, 20.83], [8.85, 0.969, 22.933], [1.802, 8.671, 20.644], [5.348, 8.942, 22.736], [6.967, 0.922, 19.418], [7.158, 10.115, 21.024], [5.351, 6.22, 22.93], [0.168, 2.415, 20.919], [7.098, 8.991, 24.695], [2.764, 9.481, 16.801], [7.1, 3.742, 24.697], [1.265, 7.725, 18.72], [0.097, 3.741, 24.694], [0.1, 5.109, 23.22], [8.851, 7.694, 24.324], [8.851, 6.221, 22.933], [3.765, 6.831, 17.008], [8.855, 3.413, 20.625], [6.886, 5.869, 15.977], [5.58, 7.367, 19.036], [1.112, 8.029, 14.274], [8.578, 9.06, 16.715], [8.119, 1.587, 15.156], [8.852, 7.263, 19.122], [4.164, 3.082, 15.1], [9.048, 9.575, 17.679], [5.377, 4.87, 19.017], [3.482, 7.595, 20.379], [4.131, 8.85, 14.514], [0.052, 3.382, 16.29], [2.94, 5.753, 11.974], [0.061, 4.479, 16.632], [3.289, 8.126, 15.862], [7.281, 6.052, 17.058], [10.313, 10.066, 17.765], [5.071, 2.459, 15.468], [1.419, 9.176, 17.733], [1.925, 5.11, 19.122], [5.294, 10.135, 19.194], [1.05, 7.412, 13.054], [7.546, 1.298, 16.103]]}, "structure_after_r2SCAN": {"cell_angstrom": [10.5, 10.5, 30.0], "elements": "O O O O O O Si O Si Si Si O O O O O Si Si Si O O O O O O Si Si Si O O O Si O O O O Si O O O O Si O O O O Si Si O O Si Si O O Si O O O O O Si Si Si Si O O O Si O O O Si O O Hf O O Hf Hf Hf O O O Hf O O O O Hf O O O Hf O O Hf O O O O Hf O Hf O O Hf O O O O O O Hf Hf Hf O Hf Hf O O O Hf Hf O Hf O O O Hf O Hf O O O O O O O O Hf Hf O O Hf C O C O O O C C O O O O O C Al O O O Al O O O C", "tags": "01000110010010111010110110011101111010000110111101110000110000011010101022221112112112212212212122211122122221112211111112221112121121212122221111111111111111111111111", "positions_angstrom": [[2.609, 7.785, 8.288], [6.772, 5.075, 11.612], [5.663, 5.964, 8.505], [4.306, 8.141, 6.34], [8.296, 1.01, 6.176], [7.637, 7.862, 11.961], [8.588, 1.538, 11.604], [8.242, 5.737, 7.5], [5.286, 4.387, 8.438], [9.906, 4.104, 11.783], [10.488, 8.053, 6.454], [6.395, 3.799, 7.429], [3.118, 2.971, 11.754], [2.153, 3.563, 5.72], [5.392, 3.745, 9.893], [1.149, 9.759, 9.553], [2.314, 4.354, 11.546], [8.825, 5.439, 6.013], [1.286, 8.194, 9.127], [3.838, 4.085, 7.776], [4.709, 1.128, 10.252], [-0.281, 7.686, 17.23], [0.274, 1.742, 6.009], [7.528, 2.448, 10.725], [5.696, 9.34, 12.692], [6.728, 1.001, 6.506], [0.624, 3.317, 6.254], [4.138, 9.558, 13.07], [7.834, 6.697, 9.772], [9.761, 0.81, 10.76], [6.477, 1.127, 8.134], [5.704, 0.245, 9.301], [0.909, 4.241, 12.367], [6.706, 9.854, 10.254], [5.538, 2.689, 12.26], [6.797, 8.0, 7.524], [0.863, 3.435, 9.345], [1.538, 8.068, 5.936], [9.853, 0.628, 8.204], [2.889, 5.972, 6.264], [6.051, 10.086, 6.082], [2.217, 7.274, 11.934], [1.287, 1.874, 9.518], [4.785, 4.361, 5.36], [3.763, 0.591, 12.618], [2.002, 4.402, 9.951], [4.26, 1.814, 11.69], [0.271, 0.612, 9.522], [9.567, 6.902, 5.716], [10.01, 3.752, 10.191], [7.039, 9.416, 11.804], [7.839, 6.335, 11.346], [9.976, 4.324, 5.684], [4.895, 9.647, 8.404], [7.15, 6.618, 8.317], [6.222, 2.207, 5.522], [-0.293, 8.404, 14.517], [1.416, 7.394, 10.524], [7.487, 4.775, 5.25], [0.604, 3.731, 7.808], [3.409, 4.463, 6.242], [5.507, 8.925, 7.086], [6.265, 3.812, 5.809], [6.384, 3.545, 11.158], [3.251, 8.475, 12.195], [0.049, 7.833, 8.105], [9.227, 2.778, 12.504], [2.859, 7.511, 6.704], [9.176, 5.565, 11.901], [9.984, 9.557, 6.104], [7.903, 0.233, 12.344], [9.77, 0.587, 6.597], [8.576, 5.415, 22.85], [1.583, 10.666, 22.857], [6.826, 12.079, 23.336], [3.326, 3.02, 24.864], [-0.167, 6.551, 21.212], [3.374, 2.622, 19.66], [1.65, 5.299, 20.728], [5.078, 4.167, 24.438], [1.663, 3.825, 19.171], [-0.192, 9.246, 21.123], [3.331, 10.711, 24.815], [-0.008, 2.715, 19.532], [6.618, 2.717, 17.171], [1.579, 7.944, 23.048], [6.829, 8.27, 24.86], [1.733, 7.751, 15.032], [6.828, 6.829, 23.334], [1.578, 5.416, 22.853], [5.867, 7.1, 15.181], [5.081, 5.413, 22.851], [3.327, 12.079, 23.339], [6.831, 9.256, 21.074], [8.578, 10.664, 22.854], [6.856, 7.801, 19.564], [-0.171, 8.27, 24.862], [5.076, 2.692, 23.05], [6.828, 3.021, 24.86], [10.288, 11.826, 21.004], [-0.238, 7.809, 19.591], [3.385, 6.549, 21.156], [8.577, 4.167, 24.435], [3.329, 5.462, 24.809], [8.64, 3.506, 19.238], [1.58, 9.415, 24.44], [1.578, 2.694, 23.049], [-0.173, 3.022, 24.862], [3.33, 8.268, 24.86], [3.33, 4.03, 21.074], [1.748, 11.79, 19.074], [2.585, 4.785, 15.04], [-0.172, 12.081, 23.338], [3.328, 6.829, 23.334], [8.524, 10.332, 20.765], [8.604, 6.441, 19.272], [5.06, 5.218, 20.73], [3.504, 7.78, 19.125], [6.815, 6.554, 21.189], [8.058, 11.459, 18.929], [5.018, 3.778, 19.202], [5.079, 9.416, 24.436], [1.578, 4.167, 24.438], [-0.173, 10.712, 24.813], [5.039, 10.355, 20.692], [3.244, 11.793, 21.216], [6.818, 4.045, 20.944], [8.578, 2.691, 23.047], [1.514, 10.4, 20.721], [5.076, 10.664, 22.851], [6.705, 2.604, 19.529], [6.896, 11.827, 21.144], [5.079, 7.941, 23.045], [-0.093, 4.078, 20.994], [6.826, 10.712, 24.81], [1.945, 10.443, 16.346], [6.828, 5.463, 24.812], [0.975, 9.397, 18.931], [-0.175, 5.463, 24.809], [-0.172, 6.831, 23.335], [8.579, 9.416, 24.439], [8.579, 7.943, 23.048], [3.282, 8.163, 17.283], [8.602, 5.09, 20.739], [6.331, 7.426, 16.174], [5.25, 9.014, 19.194], [0.77, 7.888, 14.21], [8.231, 10.894, 16.76], [7.404, 3.084, 15.021], [8.564, 8.956, 19.251], [3.663, 4.544, 15.411], [8.716, 11.286, 17.77], [5.141, 6.503, 19.164], [3.194, 9.294, 20.586], [3.924, 9.353, 14.619], [-0.134, 5.721, 16.0], [2.951, 5.8, 11.971], [-0.187, 6.708, 16.588], [2.722, 8.994, 15.815], [6.848, 7.738, 17.177], [10.02, 11.658, 17.93], [4.738, 4.286, 15.79], [1.099, 10.694, 17.745], [1.576, 6.741, 19.293], [5.014, 11.808, 19.322], [0.983, 7.344, 12.996], [7.012, 2.894, 16.08]]}, "run_times": ["melt and quench of 2 cells with the learned potential PET-MAD, 64 runs (167 atoms): 2,160 to 5,905 s each on 4 vCPUs (AMD EPYC, Intel Xeon).", "r²SCAN relaxation, 125 runs (167 atoms): 148 to 845 s each on 16 vCPUs (AMD EPYC, Intel Xeon).", "HSE06 single point, 4 runs (167 atoms): 375 to 515 s each on 16 vCPUs (AMD EPYC)."]}